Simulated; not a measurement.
{"film": "amorphous In–Ga–Zn oxide (In:Ga:Zn = 1:3:2)", "defect": "one added H", "method": "Plane-wave PAW DFT in VASP 6.6.1, with the potentials In_d, Ga_d_GW, Zn, O and H, at 450 eV, in a periodic amorphous cell of about 72 metal atoms, made self-consistent at the one k-point (¼, ¼, ¼). Each run begins with a rough one in PBEsol, which in a charged cell gives a BRMIX warning, as it starts from neutral atoms. Every run is a single point at a structure that r²SCAN relaxed in our DFT code, in a cell that a learned potential had quenched. A defect's structure is a minimum from a search about one site. It needn't be the lowest there, nor its charge the stable one. The cell has one defect for about 100 O, and a uniform background cancels any charge. Its O are matched to the perfect film's by the least movement, which also names any vacant site, and a distance from the defect is from the nearest of that site and its H. r²SCAN and LAK are meta-GGAs, and HSE06 is a screened hybrid. A quadrupole coupling, as NMR sees it, is C_Q = eQV_zz/h, where V_zz is the largest principal value in size of the electric field gradient at the nucleus, with the atoms at rest and no spin. η is that tensor's asymmetry, from 0 to 1, and near 1 the sign of C_Q means little. Q is 2.85783 for ²H, −25.58 for ¹⁷O, 772 for ¹¹⁵In, 107 for ⁷¹Ga and 122 for ⁶⁷Zn, in mb (Pyykkö, Mol. Phys. 116, 1328, 2018), the last good to 8%. The cores are frozen, so their polarisation is left out. The atoms described are any H, any hydroxyl's O, the nearest metal to any H on metal and, where electrons are trapped, the nearby metal or pair of metals whose spheres gain most s electrons in r²SCAN. Beside an H, those must also match the metals that hold the electrons in our DFT code. If that leaves no O or no metal, the most changed one is added, which is that within 4 Å whose 1s level the defect moves most, up or down. In, Ga and Zn count as bonded to O within 2.65, 2.35 and 2.5 Å, and to H within 2.45, 2.2 and 2.25, and H to O within 1.3.", "film's_making": "The film is modelled by 8 cubic, periodic and stoichiometric cells of 168 atoms, with no surface and no hydrogen of their own. A learned potential cooled each from a melt, at 10 K/ps from 1,900 to 700 K, at no pressure. r²SCAN relaxed the cells to zero pressure, though a cube keeps a shear stress of about 1 GPa, and aged them: it put a vacancy (neutral, and +2) or a proton at each O, or a hydride beside each metal atom, relaxed, undid that and relaxed again, and kept any form that was over 0.04 eV lower with no O–O or metal–metal bond. A wider search can still find lower ones. A sputtered or ALD film isn't made so, and its structure may differ.", "known_errors": "Against PySCF's r²SCAN with all electrons in 11 small molecules, the gradients at In, Ga and Zn were on average 10 to 12% too small with the usual potentials, and 2 to 4% with semicore ones, which free the next s and p shells. With either they were about 4% too small at O, and 3% too large at H. In four cells of amorphous InGaZnO₄, semicore potentials raised In's by 10%, Ga's by 9% and Zn's by 4%. No value here is corrected for that. In five defects' cells with the usual potentials, a cutoff of 600 eV or four k-points moved an element's in r²SCAN by under 1% on average. No larger cell was tried, and no second code has repeated a film.", "lab_check": "Against seven measured couplings of Zn, Ga and O in crystalline oxides and hydroxides, r²SCAN's median miss was 20%, which misses our bar of 15%, LAK's 20% and HSE06's 18%. r²SCAN's were 20 to 26% too small at three Ga, 43% at the one Zn, and up to 17% too large at three O. With semicore potentials, which we tried afterwards, its median miss was 18%. We found none at In or H, or in a film.", "series": "Quadrupole couplings: added H atoms in amorphous In–Ga–Zn oxide (In:Ga:Zn = 1:3:2)", "cell": {"name": "cell 8, site 94", "atoms_with_no_defect": "In12 Ga36 Zn24 O96", "side_Å": 12.84, "film's_density_g/cm³": 5.48}, "charge": "−1", "hydrogen_is": "H on metal", "atoms_within_4_Å_of_the_defect_or_described_below,_by_their_numbers_in_this_cell,_xyz_in_Å": "H 168: 0.00 0.00 0.00; Ga 47: -0.02 1.09 1.11; Zn 49: 0.82 -1.46 -0.61; O 129: -1.28 -1.85 -0.75; O 162: 2.21 -0.88 0.88; O 80: -1.79 1.60 0.85; O 94: 1.95 1.22 -1.27; O 101: -1.40 0.53 -2.40; O 124: 0.74 0.74 2.74; O 133: 0.81 2.73 1.01; Ga 30: -2.00 2.04 -1.08; O 83: -0.32 2.64 -1.61; O 153: 1.18 -1.27 -2.64; In 1: 0.57 0.85 -2.99; Ga 38: 1.50 -1.29 2.59; Ga 36: -2.03 -1.19 -2.30; Ga 25: 1.38 2.91 -0.76; Zn 67: -3.35 0.27 0.79; O 159: 1.50 -3.28 -0.38; Ga 26: -2.34 -2.83 0.38; O 151: -3.31 -1.54 1.40; O 86: -0.04 -1.56 3.60; O 137: -3.62 1.19 -0.95", "about_this_form": ["This form came from a search for H on metal, which usually isn't the lowest at this charge: in r²SCAN a hydroxyl beside a metal–metal bond is often lower."], "nuclei": [{"nucleus": "²H of atom 168", "is": "an H on metal", "neighbours_(and_how_many_O_each_metal_has)": "Ga at 1.56 Å (3 O), Zn at 1.78 Å (4 O); nearest O at 2.37 and 2.53 Å", "C_Q_MHz": {"r²SCAN": 0.102, "LAK": 0.105, "HSE06": 0.104}, "η": {"r²SCAN": 0.13, "LAK": 0.13, "HSE06": 0.13}}, {"nucleus": "¹⁷O of atom 124", "is": "the most changed O within 4 Å", "neighbours_(and_how_many_O_each_metal_has)": "Ga at 1.84 Å (3 O), Zn at 1.94 Å (4 O), Ga at 2.17 Å (5 O), In at 2.28 Å (5 O)", "from_the_defect_Å": 2.93, "in_the_perfect_film": "Ga at 1.83 Å (4 O), Zn at 1.90 Å (4 O), In at 2.16 Å (5 O), Ga at 2.33 Å (5 O)", "moved_from_there_Å": 0.31, "in_the_perfect_film_in_r²SCAN": {"C_Q_MHz": 2.1, "η": 0.29}, "C_Q_MHz": {"r²SCAN": -2.01, "LAK": -1.94, "HSE06": -2.07}, "η": {"r²SCAN": 0.87, "LAK": 0.84, "HSE06": 0.89}}, {"nucleus": "⁷¹Ga of atom 47", "is": "the nearest metal to an H on metal", "neighbours": "O at 1.84, 1.85 and 1.85 Å; H at 1.56 Å; nearest metal Ga at 2.96 Å", "from_the_defect_Å": 1.56, "in_the_perfect_film": "O at 1.83, 1.83, 1.84 and 1.85 Å; nearest metal Ga at 2.89 Å", "moved_from_there_Å": 0.18, "in_the_perfect_film_in_r²SCAN": {"C_Q_MHz": 21.4, "η": 0.42}, "C_Q_MHz": {"r²SCAN": 22.2, "LAK": 22.1, "HSE06": 22.7}, "η": {"r²SCAN": 0.92, "LAK": 0.91, "HSE06": 0.92}}], "other_atoms_within_4_Å": {"columns": "the atom (and its neighbours), its distance from the defect in Å, C_Q in MHz in the perfect film in r²SCAN, the same here in r²SCAN, LAK and HSE06, and η here in r²SCAN", "rows": ["Zn 49 (4 O and 1 H, was 4 O) 1.78 14.4 14.5 14.9 14.8 0.71", "O 129 (Ga2Zn) 2.37 4.99 5.41 5.04 5.60 0.17", "O 162 (In2GaZn, was Ga2Zn) 2.53 4.79 2.67 2.57 2.64 0.30", "O 80 (InGa2Zn) 2.54 -2.21 1.43 1.35 1.52 0.78", "O 94 (InGa2) 2.62 4.27 4.86 4.63 4.98 0.20", "O 101 (InGa2) 2.83 4.93 5.12 4.75 5.32 0.14", "O 133 (InGa2) 3.02 4.64 4.62 4.26 4.88 0.59", "Ga 30 (5 O) 3.06 24.1 -29.8 -30.1 -30.8 0.81", "O 83 (InGa3) 3.11 3.13 3.30 3.16 3.36 0.90", "O 153 (InGaZn2) 3.16 2.40 -2.18 -2.07 -2.29 0.72", "In 1 (6 O) 3.16 253 -352 -350 -372 0.40", "Ga 38 (5 O) 3.26 10.5 -18.9 -19.1 -19.7 0.99", "Ga 36 (4 O) 3.29 11.3 12.6 12.6 13.0 0.11", "Ga 25 (5 O) 3.31 16.5 15.5 15.5 15.9 0.82", "Zn 67 (4 O) 3.45 -24.4 -21.2 -21.5 -22.4 0.61", "O 159 (InGaZn2) 3.62 -1.39 2.49 2.40 2.48 0.50", "Ga 26 (4 O) 3.69 -16.5 14.5 14.6 15.1 0.77", "O 151 (Ga2Zn) 3.91 5.76 5.92 5.43 6.14 0.25", "O 86 (InGa2Zn) 3.93 2.96 -3.17 -3.04 -3.30 0.94", "O 137 (Ga2Zn, was Ga2Zn2) 3.93 2.72 4.60 4.40 4.73 0.48"]}, "run_times": ["r²SCAN ground state, with core levels and field gradients, in VASP, 2 runs (168 to 169 atoms): 403 to 898 s each on 16 vCPUs (AMD EPYC, Intel Xeon).", "LAK ground state, with core levels and field gradients, in VASP (169 atoms): 808 s on 16 vCPUs (AMD EPYC).", "HSE06 ground state, with core levels and field gradients, in VASP (169 atoms): 5,140 s on 16 vCPUs (AMD EPYC)."]}